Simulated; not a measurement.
{"formula": "La2RuIr3Sb4", "space_group": "P-4m2", "property": "plasma frequency and Fermi velocity", "method": {"name": "r²SCAN", "program": "The DFT code and BoltzTraP2 26.3.1", "known_error": "In our tests on 28 metals, its plasma frequencies missed the measured ones by 13% in the median and were mostly too high, most of all in the magnets Fe and FeSn, at 1.7 and 2.6 times the measured."}, "notes": ["BoltzTraP2 interpolated the bands from 605 irreducible k-points. The sums over the Fermi surface are at 300 K, without spin–orbit coupling. The plasma frequency is Drude's, unscreened. All electrons are taken to have one mean free path λ, which isn't calculated. Correlations that make electrons heavier are left out."], "values": {"plasma_frequency_eV": 3.21, "rms_fermi_velocity_1e5_m_per_s": 3.86, "resistivity_times_mean_free_path_1e-16_ohm_m2": 20.0, "lowest_plasma_frequency_eV": 2.09, "highest_plasma_frequency_eV": 3.65, "resistivity_times_mean_free_path_along_best_axis_1e-16_ohm_m2": 16.1, "resistivity_times_mean_free_path_along_worst_axis_1e-16_ohm_m2": 38.7}, "structure": {"cell": {"a": 4.536, "c": 10.581}, "sites": [["La", "2g", 0, 0.5, 0.2491], ["Ru", "1a", 0, 0, 0], ["Ir", "1b", 0.5, 0.5, 0], ["Ir", "2g", 0, 0.5, 0.6229], ["Sb", "1c", 0.5, 0.5, 0.5], ["Sb", "1d", 0, 0, 0.5], ["Sb", "2g", 0, 0.5, 0.869]], "relaxed_in": "r²SCAN", "starting_structure": "a calculated one from the Alexandria database"}, "ground_state": {"method": "r²SCAN", "program": "dft", "energy_above_hull_meV_per_atom": 23, "magnetic_order": "none"}, "notes_on_the_results": {"notes": ["The plasma frequency is 3.65 eV in the ab plane and 2.09 along c, with a root mean square of 3.21. On their own k-mesh, these sums have 0.58 states per eV and atom at the Fermi level.", "The resistivity times λ is 16.1 × 10⁻¹⁶ Ω m² in the ab plane and 38.7 along c, with a harmonic mean of 20.0."]}, "run_times": {"this_property": ["r²SCAN single point with band energies (10 atoms, 196 k-points, bands at 42 k-points): 25 s on 4 vCPUs (AMD EPYC).", "r²SCAN single point with band energies, 6 runs (10 atoms, 196 k-points): from 16 s (bands at 105 k-points) to 40 s (bands at 320 k-points) on 16 vCPUs (AMD EPYC), summing to 3.1 min.", "BoltzTraP2, band interpolation and Boltzmann transport, 4 runs (10 atoms): from 2 s (6 bands, 42 irreducible k-points) to 5 s (6 bands, 605 irreducible k-points) on 4 vCPUs (AMD EPYC), summing to 13 s.", "Together these used 52 vCPU-minutes."]}}